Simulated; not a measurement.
{"material": "amorphous Zn₀.₆Dy₀.₄O₀.₈₇N₀.₂₂ on Ge", "family": "amorphous insulators on silicon, germanium and other cubic channels", "design": {"channel": "Ge", "host": "Zn", "guest": "Dy", "share": 0.4, "nitrogen": 0.2}, "what": "one periodic stack of amorphous Zn₀.₆Dy₀.₄O₀.₈₇N₀.₂₂ and Ge(001), with two interfaces", "formula": "Dy28Zn42Ge88N18O73", "method": "A stack is periodic, with two abrupt interfaces on Ge(001), and has no native oxide, interlayer, hydrogen or fixed charge. The insulator has just enough extra anions to take the electrons of the faces' cut bonds. The insulator was melted and quenched between the faces by the learned potential PET-MAD, with every mass set to 25 u, under restraints that keep the channel whole, its back bonds free of anions, the anions apart and the film unpolarised. Then r²SCAN relaxed it for up to about eight steps at one k-point, with the channel's inner planes held, and lined up the two sides by the potentials at their atoms. The insulator's edges are medians over 6 cells of the glass alone, which PET-MAD quenched and r²SCAN relaxed. They are from PBE0 with 1/ε∞ of exact exchange, in one snapshot of PET-MAD's zero-point and 300 K vibrations. The channel's edges are HSE06's at r²SCAN's lattice, with the valence edge raised as spin–orbit coupling raises r²SCAN's. The code is our DFT code, but for the channel's lattice and spin–orbit shift and the glass's ε∞, which are VASP's.", "check_against_measurements": {"summary": "This method failed its check, against internal photoemission from one group on 12 channels and photoemission from seven groups on silicon. Between channels, a change in the insulator's conduction edge over the channel's valence edge was 0.68 eV off (root mean square), where 0.5 was allowed and predicting no change gives 0.70. A change of insulator was 0.69 eV off for electrons, against 0.64, and 0.87 for holes, against 0.92. Without silica, both were about twice as far off as predicting no change. Against internal photoemission, the conduction edges of insulators other than silica lay 0.5 eV too low on silicon, on average, and 0.5 eV too high on germanium. Barriers for holes were 0.7 eV too high on average, and Al₂O₃'s and HfO₂'s on silicon 0.9 to 2.3 eV too high. Nine of the alloy channels weren't compared, SiGe among them. The channel's gap, which the barrier for electrons subtracts, is unchecked, as are the density, the permittivity and the bonds.", "properties": {}}, "known_limit": "Where our DFT code holds a lanthanide's 4f shell in the core, it uses pslibrary's PAW files with an added f projector. That projector was set by agreement with VASP, so a repeat in VASP isn't wholly independent.", "caveats": ["The potential feels no long-range field, and it sets where the ions near the interface end up, and so the interface's dipole. Melting eight pairs again in r²SCAN moved their mean barriers by up to 0.7 eV, and the standard errors leave that out.", "A stack has a gap if r²SCAN gives it over 0.3 eV at its one k-point. The others are averaged in, and the mean is unsound if they are the majority.", "The learned potential treated Dy as Y. DFT has Dy with its 4f shell in the core, so the edges leave out any 4f levels.", "By our own rule, a cell is partly crystallised if its cations' strongest Bragg peak is over half a perfect crystal's. Glassy ones have 0.15 to 0.4 of it, and some lie between.", "The hybrid's gaps of these glasses can miss those of real films by about 2 eV either way. Silica's is 9.9 eV against a measured 8.9 (Afanas'ev and Stesmans, 2000)."], "this_stack": {"electron_barrier_ev": 0.782, "hole_barrier_ev": 1.734, "r2scan_gap_at_one_k_point_ev": 0.671}, "mean_of_all_stacks": {"electron_barrier_ev": 0.892, "hole_barrier_ev": 1.624, "percent_with_a_gap": 80.0}, "partly_crystallised": false, "strongest_bragg_peak_of_the_cations": 0.169, "mean_atom_of_the_channel_faces": {"bonds_to_insulator_anions": 2.0, "bonds_to_insulator_cations": 0.125, "bonds_along_the_face": 0.0, "share_with_under_four_bonds": 0.0}, "largest_force_left_ev_angstrom": 0.096, "quench_ps": 14.7, "structure_from_learned_potential": {"lattice_angstrom": [[11.361, 0.0, 0.0], [0.0, 11.361, 0.0], [0.0, 0.0, 33.775]], "sites_fractional": [["Ge", 0.9806, 0.9777, 0.4192], ["Ge", 0.2658, 0.2716, 0.4202], ["Ge", 0.9881, 0.5063, 0.4335], ["Ge", 0.2796, 0.7773, 0.4215], ["Ge", 0.4805, 0.9839, 0.4215], ["Ge", 0.7885, 0.2684, 0.4259], ["Ge", 0.4761, 0.4932, 0.4212], ["Ge", 0.7652, 0.7714, 0.4232], ["Ge", 0.1259, 0.3958, 0.3832], ["Ge", 0.3771, 0.1287, 0.3797], ["Ge", 0.1294, 0.8733, 0.3796], ["Ge", 0.3761, 0.6349, 0.3773], ["Ge", 0.6326, 0.3789, 0.385], ["Ge", 0.8814, 0.1303, 0.3785], ["Ge", 0.6278, 0.8804, 0.3796], ["Ge", 0.8774, 0.6286, 0.3829], ["Ge", 0.0084, 0.2585, 0.3385], ["Ge", 0.2498, 0.0036, 0.3376], ["Ge", 0.0028, 0.7482, 0.3381], ["Ge", 0.2517, 0.5054, 0.337], ["Ge", 0.5069, 0.2537, 0.3391], ["Ge", 0.7519, 0.0052, 0.3373], ["Ge", 0.5071, 0.7543, 0.3366], ["Ge", 0.7528, 0.5026, 0.3395], ["Ge", 0.125, 0.125, 0.2943], ["Ge", 0.375, 0.375, 0.2943], ["Ge", 0.125, 0.625, 0.2943], ["Ge", 0.375, 0.875, 0.2943], ["Ge", 0.625, 0.125, 0.2943], ["Ge", 0.875, 0.375, 0.2943], ["Ge", 0.625, 0.625, 0.2943], ["Ge", 0.875, 0.875, 0.2943], ["Ge", 0.0, 0.0, 0.2523], ["Ge", 0.25, 0.25, 0.2523], ["Ge", 0.0, 0.5, 0.2523], ["Ge", 0.25, 0.75, 0.2523], ["Ge", 0.5, 0.0, 0.2523], ["Ge", 0.75, 0.25, 0.2523], ["Ge", 0.5, 0.5, 0.2523], ["Ge", 0.75, 0.75, 0.2523], ["Ge", 0.125, 0.375, 0.2102], ["Ge", 0.375, 0.125, 0.2102], ["Ge", 0.125, 0.875, 0.2102], ["Ge", 0.375, 0.625, 0.2102], ["Ge", 0.625, 0.375, 0.2102], ["Ge", 0.875, 0.125, 0.2102], ["Ge", 0.625, 0.875, 0.2102], ["Ge", 0.875, 0.625, 0.2102], ["Ge", 0.0, 0.25, 0.1682], ["Ge", 0.25, 0.0, 0.1682], ["Ge", 0.0, 0.75, 0.1682], ["Ge", 0.25, 0.5, 0.1682], ["Ge", 0.5, 0.25, 0.1682], ["Ge", 0.75, 0.0, 0.1682], ["Ge", 0.5, 0.75, 0.1682], ["Ge", 0.75, 0.5, 0.1682], ["Ge", 0.125, 0.125, 0.1261], ["Ge", 0.375, 0.375, 0.1261], ["Ge", 0.125, 0.625, 0.1261], ["Ge", 0.375, 0.875, 0.1261], ["Ge", 0.625, 0.125, 0.1261], ["Ge", 0.875, 0.375, 0.1261], ["Ge", 0.625, 0.625, 0.1261], ["Ge", 0.875, 0.875, 0.1261], ["Ge", 0.9968, 0.0083, 0.0857], ["Ge", 0.2543, 0.2469, 0.083], ["Ge", 0.9924, 0.5111, 0.0825], ["Ge", 0.2499, 0.7476, 0.0824], ["Ge", 0.5001, 0.001, 0.086], ["Ge", 0.7489, 0.2531, 0.0845], ["Ge", 0.5039, 0.4957, 0.0811], ["Ge", 0.7465, 0.7497, 0.0825], ["Ge", 0.1272, 0.3825, 0.0464], ["Ge", 0.3867, 0.1211, 0.0412], ["Ge", 0.1129, 0.8802, 0.0456], ["Ge", 0.3861, 0.6291, 0.0385], ["Ge", 0.6223, 0.3559, 0.038], ["Ge", 0.8818, 0.1396, 0.0426], ["Ge", 0.6189, 0.8791, 0.0434], ["Ge", 0.871, 0.6403, 0.0351], ["Ge", 0.9961, 0.2838, 0.9998], ["Ge", 0.2619, 0.9799, 0.0065], ["Ge", 0.9643, 0.8144, 0.9956], ["Ge", 0.2555, 0.4937, 0.003], ["Ge", 0.5357, 0.1912, 0.99], ["Ge", 0.7559, 0.0069, 0.0072], ["Ge", 0.4717, 0.7901, 0.995], ["Ge", 0.7585, 0.4808, 0.9991], ["N", 0.1608, 0.9141, 0.8089], ["Zn", 0.5009, 0.347, 0.8413], ["O", 0.9749, 0.8928, 0.7072], ["N", 0.4621, 0.7221, 0.761], ["O", 0.5358, 0.0371, 0.4683], ["O", 0.688, 0.924, 0.6124], ["Zn", 0.7765, 0.3152, 0.6143], ["O", 0.4991, 0.5381, 0.4714], ["Zn", 0.7421, 0.4354, 0.9033], ["Zn", 0.7171, 0.5989, 0.593], ["O", 0.4537, 0.4003, 0.7909], ["Dy", 0.0719, 0.0976, 0.8313], ["Dy", 0.582, 0.3914, 0.7415], ["Zn", 0.0296, 0.4748, 0.9473], ["N", 0.3792, 0.8805, 0.4446], ["Dy", 0.3826, 0.0739, 0.8367], ["Zn", 0.2695, 0.8169, 0.8386], ["Dy", 0.8414, 0.9499, 0.7539], ["Dy", 0.4825, 0.4429, 0.9333], ["Dy", 0.3711, 0.1734, 0.6616], ["O", 0.4716, 0.2305, 0.7217], ["O", 0.8625, 0.2579, 0.5596], ["Dy", 0.8322, 0.0586, 0.5817], ["O", 0.2519, 0.0925, 0.8856], ["O", 0.1897, 0.2173, 0.4622], ["O", 0.8293, 0.6581, 0.5571], ["O", 0.9851, 0.6256, 0.8044], ["Dy", 0.6454, 0.1699, 0.9032], ["O", 0.9818, 0.1913, 0.6768], ["Dy", 0.1559, 0.9511, 0.9166], ["Dy", 0.069, 0.3565, 0.6682], ["O", 0.3463, 0.6583, 0.8416], ["Zn", 0.2331, 0.9754, 0.758], ["Zn", 0.6347, 0.9311, 0.9426], ["O", 0.9967, 0.0486, 0.8946], ["N", 0.6519, 0.0827, 0.9727], ["O", 0.2396, 0.1937, 0.8091], ["Dy", 0.8035, 0.8682, 0.666], ["O", 0.3317, 0.3855, 0.976], ["O", 0.9003, 0.4101, 0.9824], ["N", 0.9701, 0.5124, 0.7044], ["O", 0.3881, 0.6027, 0.9242], ["O", 0.0369, 0.5471, 0.8969], ["O", 0.1287, 0.8233, 0.6289], ["O", 0.1764, 0.4832, 0.8247], ["O", 0.9549, 0.3746, 0.7817], ["Zn", 0.462, 0.3768, 0.4948], ["O", 0.4073, 0.0173, 0.7726], ["Zn", 0.0633, 0.2371, 0.573], ["O", 0.9073, 0.7141, 0.6474], ["O", 0.7391, 0.0263, 0.7032], ["Dy", 0.9353, 0.4748, 0.5576], ["O", 0.346, 0.2712, 0.5252], ["O", 0.7541, 0.7724, 0.7233], ["N", 0.5222, 0.7924, 0.531], ["O", 0.2403, 0.8634, 0.6996], ["Dy", 0.0822, 0.0226, 0.673], ["O", 0.6611, 0.0573, 0.5427], ["O", 0.5515, 0.7902, 0.9479], ["O", 0.8814, 0.8159, 0.8819], ["Zn", 0.8331, 0.6699, 0.7729], ["O", 0.0578, 0.6076, 0.5726], ["O", 0.9123, 0.3647, 0.4439], ["Zn", 0.1843, 0.5185, 0.6002], ["Zn", 0.2296, 0.3868, 0.5302], ["Zn", 0.6041, 0.0595, 0.6364], ["O", 0.253, 0.3132, 0.6787], ["O", 0.3528, 0.018, 0.5353], ["Dy", 0.1547, 0.6505, 0.5147], ["O", 0.1194, 0.8272, 0.5404], ["Zn", 0.2676, 0.7133, 0.6312], ["Dy", 0.4905, 0.1577, 0.5497], ["O", 0.2507, 0.4376, 0.7449], ["Zn", 0.5134, 0.545, 0.6499], ["Dy", 0.2787, 0.2299, 0.9343], ["N", 0.8491, 0.9131, 0.9751], ["O", 0.0676, 0.3564, 0.5248], ["O", 0.0664, 0.2885, 0.9507], ["N", 0.8129, 0.4713, 0.614], ["N", 0.5838, 0.3359, 0.5333], ["O", 0.4358, 0.892, 0.8482], ["Zn", 0.3025, 0.4797, 0.69], ["Zn", 0.9625, 0.2178, 0.9069], ["N", 0.0946, 0.0964, 0.5452], ["O", 0.8748, 0.8995, 0.5416], ["N", 0.5475, 0.5863, 0.5997], ["Zn", 0.354, 0.9176, 0.6605], ["Dy", 0.4727, 0.7365, 0.8869], ["N", 0.7065, 0.5477, 0.7698], ["N", 0.7214, 0.7142, 0.4694], ["Zn", 0.4646, 0.7186, 0.5772], ["Dy", 0.0776, 0.7251, 0.6874], ["O", 0.5829, 0.4495, 0.8758], ["Zn", 0.2192, 0.3262, 0.8443], ["Zn", 0.3301, 0.7662, 0.732], ["Zn", 0.7343, 0.2798, 0.5206], ["O", 0.1861, 0.6739, 0.7478], ["N", 0.3307, 0.8559, 0.9793], ["N", 0.486, 0.2345, 0.941], ["Dy", 0.0017, 0.2172, 0.4861], ["O", 0.706, 0.9877, 0.8944], ["Dy", 0.5667, 0.0632, 0.7354], ["Zn", 0.8773, 0.943, 0.9185], ["Zn", 0.8812, 0.547, 0.6581], ["O", 0.313, 0.3769, 0.89], ["O", 0.0734, 0.3732, 0.6047], ["N", 0.7493, 0.287, 0.7313], ["N", 0.211, 0.576, 0.6545], ["Dy", 0.3468, 0.5658, 0.7859], ["O", 0.8167, 0.5336, 0.8646], ["O", 0.5281, 0.1858, 0.8516], ["O", 0.1655, 0.5703, 0.9668], ["Zn", 0.9189, 0.6631, 0.8838], ["Zn", 0.0465, 0.7869, 0.8032], ["Dy", 0.9751, 0.444, 0.8413], ["Zn", 0.6244, 0.8921, 0.5606], ["Zn", 0.8665, 0.2323, 0.7682], ["Zn", 0.4278, 0.9002, 0.4994], ["O", 0.4884, 0.1697, 0.6118], ["Dy", 0.234, 0.567, 0.8853], ["O", 0.3831, 0.3691, 0.4407], ["O", 0.8673, 0.8852, 0.439], ["O", 0.6767, 0.4921, 0.9541], ["N", 0.7913, 0.1937, 0.4744], ["Zn", 0.2243, 0.7326, 0.9558], ["O", 0.0074, 0.5591, 0.4823], ["O", 0.628, 0.7155, 0.8504], ["O", 0.2463, 0.0501, 0.6352], ["Zn", 0.5702, 0.6835, 0.4899], ["Zn", 0.0239, 0.9556, 0.5171], ["O", 0.0296, 0.0306, 0.4658], ["Zn", 0.8357, 0.4463, 0.738], ["O", 0.9342, 0.9637, 0.6252], ["Zn", 0.8062, 0.7679, 0.5128], ["Zn", 0.6184, 0.689, 0.7436], ["Zn", 0.2397, 0.1342, 0.5117], ["O", 0.2017, 0.0683, 0.9674], ["Zn", 0.4967, 0.864, 0.7918], ["Dy", 0.2226, 0.9507, 0.5794], ["O", 0.873, 0.8219, 0.7988], ["Dy", 0.7347, 0.8677, 0.8423], ["O", 0.0609, 0.808, 0.9543], ["O", 0.4792, 0.4955, 0.6982], ["O", 0.8036, 0.2761, 0.9032], ["O", 0.4863, 0.0108, 0.6782], ["Zn", 0.8098, 0.185, 0.6879], ["Dy", 0.0805, 0.5164, 0.76], ["Dy", 0.9741, 0.7796, 0.5887], ["O", 0.6551, 0.9549, 0.7861], ["O", 0.2781, 0.534, 0.5498], ["O", 0.3699, 0.8261, 0.61], ["O", 0.7449, 0.1659, 0.6322], ["Dy", 0.2958, 0.2513, 0.7494], ["O", 0.927, 0.0934, 0.7897], ["O", 0.2324, 0.7802, 0.8968], ["Zn", 0.6915, 0.0631, 0.484], ["Zn", 0.5521, 0.454, 0.5674], ["Zn", 0.6783, 0.5639, 0.829], ["O", 0.2234, 0.6926, 0.4593], ["O", 0.0533, 0.2761, 0.8612], ["O", 0.2085, 0.1019, 0.721]]}, "structure_after_r2scan": {"lattice_angstrom": [[11.361, 0.0, 0.0], [0.0, 11.361, 0.0], [0.0, 0.0, 33.775]], "sites_fractional": [["Ge", 0.974, 0.9749, 0.4178], ["Ge", 0.2596, 0.269, 0.4179], ["Ge", 0.983, 0.5007, 0.4264], ["Ge", 0.2761, 0.7722, 0.4216], ["Ge", 0.4762, 0.9853, 0.419], ["Ge", 0.7823, 0.2662, 0.4235], ["Ge", 0.4713, 0.4868, 0.4196], ["Ge", 0.758, 0.7684, 0.4211], ["Ge", 0.1243, 0.3931, 0.3807], ["Ge", 0.372, 0.1274, 0.3782], ["Ge", 0.1247, 0.8687, 0.3802], ["Ge", 0.3722, 0.6315, 0.3771], ["Ge", 0.6283, 0.3773, 0.3836], ["Ge", 0.8773, 0.1281, 0.3772], ["Ge", 0.6234, 0.8803, 0.3788], ["Ge", 0.8701, 0.6286, 0.3804], ["Ge", 0.0059, 0.256, 0.3373], ["Ge", 0.2458, 0.9989, 0.3371], ["Ge", 0.0003, 0.7466, 0.3369], ["Ge", 0.2509, 0.5037, 0.3356], ["Ge", 0.5036, 0.2516, 0.3379], ["Ge", 0.7494, 0.002, 0.3361], ["Ge", 0.5041, 0.7517, 0.336], ["Ge", 0.7494, 0.5004, 0.3378], ["Ge", 0.125, 0.125, 0.2943], ["Ge", 0.375, 0.375, 0.2943], ["Ge", 0.125, 0.625, 0.2943], ["Ge", 0.375, 0.875, 0.2943], ["Ge", 0.625, 0.125, 0.2943], ["Ge", 0.875, 0.375, 0.2943], ["Ge", 0.625, 0.625, 0.2943], ["Ge", 0.875, 0.875, 0.2943], ["Ge", 0.0, 0.0, 0.2523], ["Ge", 0.25, 0.25, 0.2523], ["Ge", 0.0, 0.5, 0.2523], ["Ge", 0.25, 0.75, 0.2523], ["Ge", 0.5, 0.0, 0.2523], ["Ge", 0.75, 0.25, 0.2523], ["Ge", 0.5, 0.5, 0.2523], ["Ge", 0.75, 0.75, 0.2523], ["Ge", 0.125, 0.375, 0.2102], ["Ge", 0.375, 0.125, 0.2102], ["Ge", 0.125, 0.875, 0.2102], ["Ge", 0.375, 0.625, 0.2102], ["Ge", 0.625, 0.375, 0.2102], ["Ge", 0.875, 0.125, 0.2102], ["Ge", 0.625, 0.875, 0.2102], ["Ge", 0.875, 0.625, 0.2102], ["Ge", 0.0, 0.25, 0.1682], ["Ge", 0.25, 0.0, 0.1682], ["Ge", 0.0, 0.75, 0.1682], ["Ge", 0.25, 0.5, 0.1682], ["Ge", 0.5, 0.25, 0.1682], ["Ge", 0.75, 0.0, 0.1682], ["Ge", 0.5, 0.75, 0.1682], ["Ge", 0.75, 0.5, 0.1682], ["Ge", 0.125, 0.125, 0.1261], ["Ge", 0.375, 0.375, 0.1261], ["Ge", 0.125, 0.625, 0.1261], ["Ge", 0.375, 0.875, 0.1261], ["Ge", 0.625, 0.125, 0.1261], ["Ge", 0.875, 0.375, 0.1261], ["Ge", 0.625, 0.625, 0.1261], ["Ge", 0.875, 0.875, 0.1261], ["Ge", 0.9985, 0.0057, 0.0858], ["Ge", 0.2552, 0.2454, 0.0829], ["Ge", 0.9935, 0.5083, 0.0823], ["Ge", 0.2487, 0.7459, 0.0821], ["Ge", 0.5005, 0.9997, 0.0858], ["Ge", 0.7501, 0.2509, 0.0841], ["Ge", 0.5039, 0.4927, 0.081], ["Ge", 0.7471, 0.7471, 0.0825], ["Ge", 0.1263, 0.3781, 0.0452], ["Ge", 0.3841, 0.1157, 0.04], ["Ge", 0.1097, 0.876, 0.0444], ["Ge", 0.3817, 0.6221, 0.0377], ["Ge", 0.6185, 0.3483, 0.0371], ["Ge", 0.8801, 0.132, 0.042], ["Ge", 0.6176, 0.8746, 0.0433], ["Ge", 0.8691, 0.6343, 0.0342], ["Ge", 0.994, 0.277, 0.9995], ["Ge", 0.2594, 0.9724, 0.0056], ["Ge", 0.9584, 0.8074, 0.9948], ["Ge", 0.2522, 0.4857, 0.0002], ["Ge", 0.5339, 0.1792, 0.9881], ["Ge", 0.7532, 0.0006, 0.0062], ["Ge", 0.4684, 0.7826, 0.9952], ["Ge", 0.7567, 0.4725, 0.9992], ["N", 0.1496, 0.8989, 0.8065], ["Zn", 0.4698, 0.3238, 0.8471], ["O", 0.9489, 0.8774, 0.7041], ["N", 0.4351, 0.6946, 0.7596], ["O", 0.5276, 0.0376, 0.4663], ["O", 0.6686, 0.9197, 0.609], ["Zn", 0.7525, 0.3065, 0.614], ["O", 0.4946, 0.5304, 0.4696], ["Zn", 0.7393, 0.4166, 0.9028], ["Zn", 0.7061, 0.5994, 0.5936], ["O", 0.4434, 0.3699, 0.7921], ["Dy", 0.0568, 0.0722, 0.8279], ["Dy", 0.5688, 0.3702, 0.741], ["Zn", 0.0206, 0.4645, 0.946], ["N", 0.3738, 0.883, 0.4409], ["Dy", 0.3718, 0.0556, 0.8334], ["Zn", 0.2541, 0.7994, 0.837], ["Dy", 0.8166, 0.9247, 0.7514], ["Dy", 0.4877, 0.4316, 0.9349], ["Dy", 0.3484, 0.1598, 0.6612], ["O", 0.4547, 0.2112, 0.7214], ["O", 0.8471, 0.2513, 0.5608], ["Dy", 0.8134, 0.0535, 0.5807], ["O", 0.251, 0.0796, 0.8843], ["O", 0.1792, 0.2163, 0.4592], ["O", 0.8156, 0.6489, 0.555], ["O", 0.9736, 0.601, 0.811], ["Dy", 0.6412, 0.1511, 0.9008], ["O", 0.966, 0.1796, 0.6737], ["Dy", 0.1556, 0.9413, 0.9157], ["Dy", 0.0518, 0.3472, 0.6676], ["O", 0.3308, 0.6406, 0.8425], ["Zn", 0.2216, 0.9619, 0.7546], ["Zn", 0.644, 0.9104, 0.9434], ["O", 0.9926, 0.0261, 0.8925], ["N", 0.6492, 0.0719, 0.971], ["O", 0.2245, 0.1712, 0.8054], ["Dy", 0.7765, 0.8595, 0.6629], ["O", 0.3257, 0.3771, 0.9725], ["O", 0.8971, 0.401, 0.9821], ["N", 0.955, 0.5033, 0.7048], ["O", 0.3845, 0.583, 0.9227], ["O", 0.0292, 0.5267, 0.8945], ["O", 0.1056, 0.8156, 0.629], ["O", 0.1676, 0.4597, 0.8238], ["O", 0.9428, 0.3567, 0.7808], ["Zn", 0.4487, 0.3747, 0.4942], ["O", 0.3929, 0.9925, 0.7696], ["Zn", 0.0411, 0.2319, 0.5709], ["O", 0.8797, 0.7019, 0.6445], ["O", 0.7226, 0.0172, 0.7019], ["Dy", 0.9181, 0.4669, 0.561], ["O", 0.3311, 0.2675, 0.5227], ["O", 0.7075, 0.7715, 0.7155], ["N", 0.5082, 0.7867, 0.5286], ["O", 0.2226, 0.8487, 0.6995], ["Dy", 0.0609, 0.0064, 0.6705], ["O", 0.6468, 0.057, 0.5403], ["O", 0.5461, 0.777, 0.9482], ["O", 0.8685, 0.7942, 0.878], ["Zn", 0.8181, 0.6302, 0.7842], ["O", 0.0422, 0.6018, 0.5723], ["O", 0.9091, 0.3603, 0.4386], ["Zn", 0.1698, 0.5118, 0.5995], ["Zn", 0.2112, 0.3796, 0.5286], ["Zn", 0.5803, 0.0515, 0.6332], ["O", 0.2357, 0.3048, 0.6796], ["O", 0.3381, 0.0122, 0.5325], ["Dy", 0.1401, 0.6445, 0.5133], ["O", 0.1008, 0.8218, 0.5396], ["Zn", 0.243, 0.7068, 0.6304], ["Dy", 0.4743, 0.1535, 0.5478], ["O", 0.2416, 0.4397, 0.7444], ["Zn", 0.5066, 0.5306, 0.6483], ["Dy", 0.2812, 0.2167, 0.9325], ["N", 0.8382, 0.8999, 0.973], ["O", 0.0468, 0.3557, 0.5236], ["O", 0.0593, 0.2746, 0.9501], ["N", 0.79, 0.4628, 0.6152], ["N", 0.5706, 0.3316, 0.5327], ["O", 0.4198, 0.8741, 0.8452], ["Zn", 0.2925, 0.4724, 0.6881], ["Zn", 0.96, 0.1947, 0.9069], ["N", 0.0816, 0.0946, 0.5424], ["O", 0.8572, 0.895, 0.5402], ["N", 0.5354, 0.5857, 0.5988], ["Zn", 0.3315, 0.9041, 0.6596], ["Dy", 0.4545, 0.7294, 0.8884], ["N", 0.6858, 0.532, 0.7708], ["N", 0.7128, 0.7063, 0.4667], ["Zn", 0.4501, 0.7168, 0.5759], ["Dy", 0.0474, 0.7112, 0.686], ["O", 0.5768, 0.4263, 0.8755], ["Zn", 0.2077, 0.3007, 0.8424], ["Zn", 0.294, 0.7399, 0.7345], ["Zn", 0.7227, 0.2767, 0.5198], ["O", 0.1281, 0.6828, 0.7482], ["N", 0.3268, 0.8463, 0.9788], ["N", 0.4841, 0.224, 0.9394], ["Dy", 0.9925, 0.2157, 0.4831], ["O", 0.6968, 0.9672, 0.8923], ["Dy", 0.5464, 0.0404, 0.7324], ["Zn", 0.875, 0.9171, 0.9157], ["Zn", 0.8554, 0.5356, 0.6605], ["O", 0.3164, 0.3562, 0.8845], ["O", 0.0551, 0.3669, 0.6042], ["N", 0.7384, 0.2756, 0.73], ["N", 0.193, 0.5669, 0.6545], ["Dy", 0.347, 0.5357, 0.79], ["O", 0.8048, 0.5105, 0.8614], ["O", 0.5183, 0.1623, 0.8509], ["O", 0.1617, 0.5585, 0.9629], ["Zn", 0.9173, 0.643, 0.8724], ["Zn", 0.0379, 0.7699, 0.7945], ["Dy", 0.9633, 0.4128, 0.8423], ["Zn", 0.6114, 0.8897, 0.556], ["Zn", 0.8531, 0.2127, 0.7662], ["Zn", 0.4147, 0.8944, 0.4965], ["O", 0.4628, 0.1604, 0.6099], ["Dy", 0.2268, 0.5454, 0.8861], ["O", 0.3773, 0.3641, 0.4385], ["O", 0.8609, 0.8815, 0.4367], ["O", 0.6789, 0.48, 0.9531], ["N", 0.7839, 0.1963, 0.4727], ["Zn", 0.2167, 0.7243, 0.9563], ["O", 0.013, 0.5594, 0.473], ["O", 0.6078, 0.6957, 0.8506], ["O", 0.2251, 0.0383, 0.6338], ["Zn", 0.5602, 0.6793, 0.4877], ["Zn", 0.0065, 0.9531, 0.516], ["O", 0.0218, 0.0273, 0.4645], ["Zn", 0.822, 0.432, 0.7377], ["O", 0.9154, 0.9553, 0.6231], ["Zn", 0.793, 0.762, 0.511], ["Zn", 0.6001, 0.6713, 0.7426], ["Zn", 0.2263, 0.1285, 0.5089], ["O", 0.2023, 0.0594, 0.9654], ["Zn", 0.4772, 0.8387, 0.7891], ["Dy", 0.2074, 0.9455, 0.5765], ["O", 0.8574, 0.7918, 0.7947], ["Dy", 0.7179, 0.8451, 0.8409], ["O", 0.0548, 0.801, 0.9534], ["O", 0.4709, 0.4687, 0.695], ["O", 0.8023, 0.2575, 0.8987], ["O", 0.4662, 0.9973, 0.6752], ["Zn", 0.7937, 0.1722, 0.6863], ["Dy", 0.0674, 0.5041, 0.7619], ["Dy", 0.9561, 0.7741, 0.5873], ["O", 0.6365, 0.929, 0.7842], ["O", 0.2611, 0.5264, 0.5485], ["O", 0.3468, 0.8176, 0.6075], ["O", 0.7218, 0.1564, 0.631], ["Dy", 0.2799, 0.244, 0.7474], ["O", 0.9077, 0.0702, 0.7874], ["O", 0.2335, 0.7691, 0.8976], ["Zn", 0.6806, 0.0687, 0.4824], ["Zn", 0.5421, 0.453, 0.5663], ["Zn", 0.6529, 0.5369, 0.8321], ["O", 0.2375, 0.6967, 0.464], ["O", 0.0483, 0.2487, 0.8602], ["O", 0.1968, 0.0923, 0.7179]]}, "definitions": "The barrier for holes is the channel's valence edge less the insulator's, and that for electrons is the insulator's conduction edge less the channel's. By our own rule, the glass's valence edge passes over one filled level for every 20 anions, which in oxides usually puts it 0.2 to 0.7 eV under the highest, and with nitrogen can put it further. Its conduction edge passes over up to as many empty levels that are spread over fewer than ten atoms.", "run_times": ["r²SCAN and HSE06 on the channel's crystal in our DFT code (8 atoms): 44 s on 16 vCPUs (Intel Xeon).", "melt, quench and vibrations of the glass with PET-MAD, 6 runs (115 atoms): 954 to 3,146 s each on 4 vCPUs (AMD EPYC, Intel Xeon).", "r²SCAN relaxation of the glass in our DFT code, 6 runs (115 atoms): 404 to 1,862 s each on 16 vCPUs (Intel Xeon).", "levels of the glass in our DFT code, once with HSE06 and twice with dielectric-dependent PBE0, 6 runs (115 atoms): 347 to 795 s each on 16 vCPUs (AMD EPYC, Intel Xeon).", "melt and quench of the insulator on the channel with PET-MAD, 10 runs (249 atoms): 669 to 1,585 s each on 16 vCPUs (AMD EPYC, Intel Xeon).", "r²SCAN relaxation of the stack in our DFT code, 10 runs (249 atoms): 342 to 769 s each on 16 vCPUs (AMD EPYC, Intel Xeon)."]}